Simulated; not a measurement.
{"formula": "RbCa2CeCl8", "space_group": "P2/m", "property": "refractive index and optical absorption", "method": {"name": "r²SCAN+U by independent particles, moved to HSE06's gap, without excitons, local fields, phonons or spin–orbit coupling", "program": "dft", "known_error": "We have no test on magnets, and in our tests on 54 other crystals with direct gaps over 1.2 eV, it missed the refractive index measured below the gap by 3% on average."}, "notes": ["Spin–orbit coupling, which is left out, splits a partly filled f shell, and may change the gap and this spectrum markedly.", "The onsets share the error of HSE06's gap. We have no test on such magnets, and in our tests on 44 magnetic insulators of 3d metals HSE06 missed the measured gap by 0.7 eV on average.", "Coordinates of k are in the reciprocal axes of the conventional cell.", "The remaining notes are on the crystal's structure and ground state.", "In our tests on UO₂, CeO₂ and CeF₃, the gap in r²SCAN+U was about 1 to 3 eV too narrow (against the measured gaps in Chen and Kaltsoyannis, J. Phys. Chem. C 126, 11426, 2022; Lukens et al., Chemical Science, 2023; and Itoh et al., Journal of Luminescence, 2009).", "r²SCAN+U can choose the wrong magnetic order, or give one to a crystal that really has none."], "caution": "Some of these results are doubtful; see the notes after them.", "structure": {"cell": {"a": 6.475, "b": 8.728, "c": 6.706, "beta": 90.43}, "sites": [["Rb", "1a", 0, 0, 0], ["Ca", "2l", 0.5, 0.2447, 0.5], ["Ce", "1b", 0, 0.5, 0], ["Cl", "2m", 0.2759, 0, 0.6229], ["Cl", "2n", 0.2688, 0.5, 0.6642], ["Cl", "4o", 0.2527, 0.2826, 0.1699]], "relaxed_in": "r²SCAN+U (U = 1 eV on Ce)", "starting_structure": "a calculated one from the Alexandria database"}, "values": {"refractive_index_at_long_wavelengths": 1.57, "electronic_permittivity": 2.48, "refractive_index_at_589_nm": 1.59, "refractive_index_at_589_nm_by_polarisation": {"at 34° from c": 1.57, "at 35° from a": 1.59, "along b": 1.6}, "birefringence_at_long_wavelengths": 0.026, "birefringence_at_589_nm": 0.027, "abbe_number": 61, "onset_of_direct_absorption_at_1_per_μm_eV": 6.4, "onset_above_band_gap_eV": 1.54, "onset_of_direct_absorption_at_10_per_μm_eV": 7.95, "direct_absorption_at_589_nm_per_μm": 0, "efficiency_of_an_ideal_solar_cell_0.5_μm_thick_by_direct_absorption_percent": 0.0}, "ground_state": {"method": "r²SCAN+U", "program": "dft", "energy_above_hull_meV_per_atom": 68, "magnetic_order": "ferromagnetic", "kind_of_order_is_decided_in_this_method": false}, "notes_on_the_results": {"notes": ["Every transition is moved up by 2.72 eV, which makes the least direct gap 4.86 eV, as in HSE06. That is also its band gap.", "The transition across r²SCAN+U's least direct gap, at the zone-boundary point k = (0, 0.5, 0.5), is forbidden or nearly so: its Kane energy 2|p|²/m is under 0.01 eV. No transition at that point up to 3.0 eV higher has a mean Kane energy of 1 eV.", "Direct absorption that is under 1 per μm, but can still matter in a thick piece, begins at the least direct gap of 4.86 eV.", "The polarisations' onsets lie close together: their spread, from where one reaches 1 per μm to where all do, is 0.08 eV.", "Up to 12 eV, the mean ε₂, smoothed by 0.1 eV, has a peak of 3.4 at 10.3 eV.", "The shift exceeds the gap that it corrects, so the strength of the absorption near the edge is uncertain. Where that absorption is strong, the index is uncertain too, even at long wavelengths. In a magnet one shift for all transitions is crude, and those within an ion's own shell, which colour many such crystals, are missing. r²SCAN+U misplaces the f levels of Ce, so the transitions from or to them are unreliable.", "The remaining notes are on the crystal's structure and ground state.", "The magnetic order is undecided, since the lowest states are too close to rank with confidence."]}, "run_times": {"this_property": ["HSE06 single point with band energies (12 atoms, 24 k-points, bands at 4 k-points, spin-polarised): 3.7 min on 16 vCPUs (Intel Xeon).", "r²SCAN+U single point with independent-particle optics, 2 runs (12 atoms, 120 k-points, spin-polarised): 95 s (1 k-point for the optics, 46 empty bands) and 11 min (88 empty bands, k·p interpolation between the k-points) on 16 vCPUs (Intel Xeon).", "Together these used 4.4 vCPU-hours."]}}